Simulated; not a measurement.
{"title": "Al in place of Ga, by its depth in GaAs(001)-c(4×4)α", "sort": "surface segregation", "process": "epitaxy on GaAs from the vapour, or its doping, pretreatment or contamination", "equation": "Al (deep) + Ga (shallow) → Al (shallow) + Ga (deep)", "surface": "GaAs(001)-c(4×4)α: blocks of three Ga–As dimers on a whole layer of As. It is clean.", "series": [{"series": "surface segregation, as the face changes (dopant: Al; its sublattice: cation sites; crystal: GaAs; cover: none)", "what_changes": "the face", "here": "(001)-c(4×4)α"}, {"series": "surface segregation, as the dopant changes (its sublattice: cation sites; crystal: GaAs; face: (001)-c(4×4)α; cover: none)", "what_changes": "the dopant", "here": "Al"}], "method": {"slab": "The slab has 14 atomic layers, and was built at the bulk's r²SCAN+rVV10 lattice constants. Its lowest two layers are held, as is the underside's ending of H on three dangling bonds in four. The top's reconstruction and cover were chosen, and weren't tested against others. The dopant was relaxed from the lattice's sites. No other form, such as an interstitial, was searched for. For this record DFT relaxed all but the 28 held atoms of the slab's 122 (AlGa₅₀As₅₉H₁₂), in a periodic cell of 11.30 by 11.30 Å at 90° (1.28 nm²) that is 32.5 Å high.", "dft": "Plane-wave PAW DFT in our DFT code, with a cutoff of 510 eV (around which the plane waves fade out), a 2×2 mesh of k-points shifted from Γ by 0.5 and 0.5 of a step, Gaussian smearing of 0.02 eV and a dipole correction. Structures were converged on r²SCAN+rVV10's own forces, to 0.03 eV/Å unless a doubt says otherwise, by our optimiser, in which a learned potential only chooses the next point. Each energy is then a single point with a search for lower electronic states, magnetic ones included. The values in HSE06-D3(BJ), rev-vdW-DF2 and RPBE are such single points on r²SCAN+rVV10's structures, and not those methods' own minima or saddles. RPBE has no dispersion term, so can put a state that dispersion binds, as it does a large adsorbed molecule, far too high.", "search": "Each slab was relaxed by DFT from the built lattice, with no search for rebuilt forms, so a lower form may exist."}, "known_errors": ["This sort of step missed our check against measurements. Against 6 measured segregation enthalpies on Si(001) and Ge(001), r²SCAN+rVV10 was off by 0.29 eV on average (53% of their mean size), and too low in 4. On the same structures the error was 0.30 eV (53%) in HSE06-D3(BJ), 0.26 eV (47%) in rev-vdW-DF2, 0.28 eV (51%) in RPBE. Of 9 differences over 0.3 eV between those cases, r²SCAN+rVV10 had the right sign in 8, and was off by 0.39 eV (72%) on average. The references are all one laboratory's, from growth that may not have reached equilibrium, and no compound was checked.", "On our structures, mostly of non-metals, VASP's single points repeated 133 of r²SCAN+rVV10's barriers to 0.008 eV on average (1% of their mean size), and 159 reaction energies to 0.012 eV (1%). A finer k-mesh moved such values by under 0.01 eV on average (under 1%), and by 0.17 eV at most.", "Segregation energies can depend more on the k-mesh than that average, where the dopant gives a carrier. A dopant can also give its carrier to the surface's own states, and its energy then needn't have levelled off by the deep reference's layer.", "Energies are electronic ones, extrapolated to no smearing, with no zero-point, thermal or entropy terms and no spin–orbit coupling. They hold for this slab and coverage, and the slab's size wasn't varied for this case."], "values": [{"quantity": "segregation energy to the top atomic layer", "definition": "The neutral slab's energy with the Al atom there, less that with it in the ninth atomic layer, so it's negative where the shallower site is favoured. There is one Al atom to 128 Å² of the face, so neither state is the dilute bulk's. Where a layer has several such sites, the lowest counts.", "eV": {"r²SCAN+rVV10": 0.2, "HSE06-D3(BJ)": 0.18, "rev-vdW-DF2": 0.22, "RPBE": 0.23}, "agreement": "The slab's 3 methods with dispersion agree on the sign, and span 0.04 eV, or 20% of r²SCAN+rVV10's value. RPBE, without dispersion, has the same sign as r²SCAN+rVV10."}, {"quantity": "segregation energy to the third atomic layer", "definition": "As for the value before, at this site.", "eV": {"r²SCAN+rVV10": 0.01, "HSE06-D3(BJ)": 0.01, "rev-vdW-DF2": 0.03, "RPBE": 0.04}, "agreement": "The slab's 3 methods with dispersion agree on the sign, and span 0.02 eV."}, {"quantity": "segregation energy to the fifth atomic layer", "definition": "As for the value before, at this site.", "eV": {"r²SCAN+rVV10": 0.0, "HSE06-D3(BJ)": 0.0, "rev-vdW-DF2": 0.0, "RPBE": 0.0}, "agreement": "The slab's 3 methods with dispersion span 0.00 eV."}, {"quantity": "segregation energy to the seventh atomic layer", "definition": "As for the value before, at this site.", "eV": {"r²SCAN+rVV10": 0.0, "HSE06-D3(BJ)": 0.0, "rev-vdW-DF2": 0.0, "RPBE": 0.0}, "agreement": "The slab's 3 methods with dispersion span 0.00 eV."}], "states": {"about": "All of these are r²SCAN+rVV10's, unless a key names another method. An atom's number is its place in the cell, and a bonded neighbour is any atom within about 1.3 times the sum of the covalent radii, which at a saddle can be a mere contact. Bader's charges are left out where their basins were doubtful, and on a slab with covalent bonds between like atoms, where their signs can mislead. Löwdin's are on another scale, and are too positive by the electrons that their orbitals miss, as their mean shows. A slab's gap and edges are those of the whole thin slab at its k-points, surface states and underside included, so they aren't the material's own. Those points omit Γ, so they can overstate even the slab's gap, and serve only to compare states. The dipole is the whole cell's, and is positive where its positive end is on top.", "each": [{"state": "Al in the top atomic layer", "formula": "AlGa₅₀As₅₉H₁₂", "forms_relaxed_by_dft": 2, "bonded_neighbours_Å": {"Al4": "As10 2.39, As11 2.39, As6 2.47"}, "loewdin_charges_e": {"Al4": 0.49, "mean of all atoms": 0.03}, "gap_eV": {"r²SCAN+rVV10": 1.17, "HSE06-D3(BJ)": 1.61}, "band_edges_from_the_vacuum_eV": {"r²SCAN+rVV10": {"highest_filled": -4.95, "lowest_empty": -3.78}, "HSE06-D3(BJ)": {"highest_filled": -5.15, "lowest_empty": -3.54}}, "dipole_e_Å": -0.17, "positions_Å": "Al4 6.43 6.43 24.56; As6 8.11 8.11 25.24; As10 7.02 4.19 23.95; As11 4.20 7.03 23.94"}, {"state": "Al in the third atomic layer", "formula": "AlGa₅₀As₅₉H₁₂", "forms_relaxed_by_dft": 3, "bonded_neighbours_Å": {"Al18": "As24 2.45, As7 2.45, As25 2.48, As10 2.52"}, "loewdin_charges_e": {"Al18": 0.35, "mean of all atoms": 0.02}, "gap_eV": {"r²SCAN+rVV10": 1.16, "HSE06-D3(BJ)": 1.59}, "band_edges_from_the_vacuum_eV": {"r²SCAN+rVV10": {"highest_filled": -4.94, "lowest_empty": -3.78}, "HSE06-D3(BJ)": {"highest_filled": -5.12, "lowest_empty": -3.53}}, "dipole_e_Å": -0.16, "positions_Å": "As7 4.13 1.34 24.14; As10 7.04 4.20 23.94; Al18 5.54 2.65 22.63; As24 7.03 1.37 21.16; As25 4.15 4.15 21.22"}, {"state": "Al in the fifth atomic layer", "formula": "AlGa₅₀As₅₉H₁₂", "forms_relaxed_by_dft": 3, "bonded_neighbours_Å": {"Al36": "As28 2.43, As42 2.44, As43 2.44, As25 2.47"}, "loewdin_charges_e": {"Al36": 0.36, "mean of all atoms": 0.02}, "gap_eV": {"r²SCAN+rVV10": 1.17, "HSE06-D3(BJ)": 1.61}, "band_edges_from_the_vacuum_eV": {"r²SCAN+rVV10": {"highest_filled": -4.94, "lowest_empty": -3.77}, "HSE06-D3(BJ)": {"highest_filled": -5.13, "lowest_empty": -3.52}}, "dipole_e_Å": -0.16, "positions_Å": "As25 4.15 4.15 21.22; As28 6.99 6.99 20.94; Al36 5.52 5.52 19.68; As42 6.99 4.15 18.29; As43 4.16 6.99 18.28"}, {"state": "Al in the seventh atomic layer", "formula": "AlGa₅₀As₅₉H₁₂", "forms_relaxed_by_dft": 3, "bonded_neighbours_Å": {"Al52": "As60 2.45, As58 2.45, As42 2.45, As44 2.46"}, "loewdin_charges_e": {"Al52": 0.36, "mean of all atoms": 0.02}, "gap_eV": {"r²SCAN+rVV10": 1.17, "HSE06-D3(BJ)": 1.6}, "band_edges_from_the_vacuum_eV": {"r²SCAN+rVV10": {"highest_filled": -4.94, "lowest_empty": -3.78}, "HSE06-D3(BJ)": {"highest_filled": -5.13, "lowest_empty": -3.52}}, "dipole_e_Å": -0.16, "positions_Å": "As42 6.99 4.15 18.29; As44 9.85 7.03 18.29; Al52 8.41 5.60 16.91; As58 9.82 4.19 15.49; As60 7.01 7.00 15.48"}, {"state": "Al in the ninth atomic layer", "formula": "AlGa₅₀As₅₉H₁₂", "forms_relaxed_by_dft": 3, "bonded_neighbours_Å": {"Al68": "As74 2.44, As57 2.44, As60 2.45, As75 2.45"}, "loewdin_charges_e": {"Al68": 0.36, "mean of all atoms": 0.02}, "gap_eV": {"r²SCAN+rVV10": 1.17, "HSE06-D3(BJ)": 1.61}, "band_edges_from_the_vacuum_eV": {"r²SCAN+rVV10": {"highest_filled": -4.95, "lowest_empty": -3.78}, "HSE06-D3(BJ)": {"highest_filled": -5.13, "lowest_empty": -3.53}}, "dipole_e_Å": -0.16, "positions_Å": "As57 4.18 4.18 15.46; As60 7.01 7.00 15.48; Al68 5.59 5.61 14.05; As74 7.00 4.17 12.67; As75 4.19 7.02 12.62"}]}, "run_times": ["r²SCAN+rVV10 relaxation in our DFT code, with the learned potential PET-MAD choosing the steps, 14 runs (122 atoms): 302 to 1,072 s each on 16 vCPUs (AMD EPYC, Intel Xeon).", "r²SCAN+rVV10 single point in our DFT code, with a search for lower electronic states, 14 runs (122 atoms): 218 to 915 s each on 16 vCPUs (AMD EPYC, Intel Xeon).", "rev-vdW-DF2 single point in our DFT code, with a search for lower electronic states, 5 runs (122 atoms): 226 to 396 s each on 16 vCPUs (AMD EPYC).", "RPBE single point in our DFT code, with a search for lower electronic states, 5 runs (122 atoms): 304 to 1,180 s each on 16 vCPUs (AMD EPYC, Intel Xeon, Intel Xeon 6975P-C).", "HSE06-D3(BJ) single point in our DFT code, with a search for lower electronic states, 5 runs (122 atoms): 905 to 1,567 s each on 32 vCPUs (AMD EPYC, Intel Xeon)."]}